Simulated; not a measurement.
{"title": "Selective deposition: binding and first reactions of Mo(CO)₆ [hexacarbonylmolybdenum] on bare amorphous HfO₂", "notation": "A star marks what is bound to the surface. CO is carbonyl.", "series": [{"series": "Selective deposition: Mo(CO)₆ [hexacarbonylmolybdenum] on each surface", "what_changes": "the surface"}, {"series": "Selective deposition: each precursor on bare amorphous HfO₂", "what_changes": "the precursor"}], "method": {"slab": "The slab was cut from a glass that the learned potential PET-MAD-S 1.6 quenched from the melt, and that r²SCAN+rVV10 relaxed to zero stress. Its lower part is held, and carries three split water molecules. That potential placed the water, and annealed the slab, and r²SCAN+rVV10 then chose among several forms. For this record DFT relaxed all but the 49 held atoms of the slab's 93 (Hf₂₈H₆O₅₉), in a periodic cell of 11.05 by 10.82 Å at 92° (1.19 nm²) that is 32.5 Å high.", "dft": "Plane-wave PAW DFT, with a cutoff of 540 eV (around which the plane waves fade out), the Γ point alone, Gaussian smearing of 0.01 eV and a dipole correction. Each gas is one molecule in a box, at the same cutoff. Structures were converged on r²SCAN+rVV10's own forces, to 0.03 eV/Å unless a doubt says otherwise, by our optimiser, in which a learned potential only chooses the next point. Each energy is then a single point with a search for lower electronic states, magnetic ones included. The values in HSE06-D3(BJ), optB88-vdW, rev-vdW-DF2 and ωB97M-V are such single points on r²SCAN+rVV10's structures, and not those methods' own minima or saddles.", "search_for_poses": "Poses of the whole molecule were proposed by the learned potential PET-MAD-S 1.6.0 and another learned potential, from 240 starts and by brief heating. DFT relaxed 6 of the lowest. The bound state is the lowest that stayed whole, of those and of the reactions' own starts, and a lower one may exist.", "search_for_reactions": "The sorts of reaction were chosen by rule, from the molecule's groups and the face's sites. Each was searched with the potential PET-MAD (PET-MAD-S 1.6, learned from r²SCAN without spin), with D3(BJ) added, from many docked starts at a few sites of each kind and from the lowest poses, by climbing from half-made bonds and by driving them. A second search with a learned potential proposed further paths. DFT followed the likeliest paths of the likeliest sorts, going by their tops and by how firmly their products are held. A product is its own path's, and a lower one may lie at another site. A saddle has a negative curvature in DFT, and was followed down on both sides. No barrier was searched for between the gas, the bound state and a path's own start. A lower path, or another reaction altogether, may exist.", "warnings": "The optimiser's points go through the program's interface for dynamics, which can warn of a trajectory's energy whenever the search jumps to an unrelated structure. A real change of electronic state at a given structure shows against its single point, and is then listed as a doubt.", "states": "All of these are r²SCAN+rVV10's, unless a key names another method. An atom's number is its place in the cell, and a bonded neighbour is any atom within about 1.3 times the sum of the covalent radii, which at a saddle can be a mere contact. Energies count from the surface before the step, with any arriving gas far away. An imaginary wavenumber is from DFT's curvature along a direction that the optimiser's model gave, so its size is a lower limit. A slab's gap and edges are those of the whole thin slab at its k-points, surface states and underside included, so they aren't the material's own. Where a molecule has no bound empty level, its LUMO is a state of its box. The dipole is the whole cell's, and is positive where its positive end is on top. Lists of vibrations hold the other atoms still, and so can give a smaller imaginary one. Positions are those of the molecule and the atoms that hold it, with the vacuum along +z."}, "known_errors": ["This method's transition states missed our check against measurements: r²SCAN+rVV10 put 18 of 19, mostly of small molecules on silicon and metals, lower against the gas than experiments do, and was off by 0.38 eV on average (76% of their mean size, or 3.7 decades in a rate at 250 °C), and rev-vdW-DF2 by 0.30 eV (59%). A second check judged r²SCAN+rVV10's mean errors by pass marks that we fixed beforehand. Its measurements are mostly of small molecules, and its desorptions mostly of weakly bound ones, near 200 K. The 55 free-energy barriers to desorption from metals were 22% off, mostly too high, which passes, but is no better than guessing one value for all (rev-vdW-DF2 was 30% off, mostly too low, and misses). Without Au and Ag r²SCAN+rVV10's error is 32%, which would miss. The 31 on bare oxides and graphite were 18% off, which passes (rev-vdW-DF2 was 29% off, and misses). The 20 prefactors of desorption were 1.5 decades off, mostly too high, which only just passes, but is no better than guessing one value for all. The 16 free-energy barriers to a first reaction on metals were 26% off, mostly too low, which misses (rev-vdW-DF2 was 26% off, mostly too low, and misses). The 14 free-energy barriers to a layer's decomposition on metals were 51% off, mostly too high, which misses, and is no better than guessing one value for all (rev-vdW-DF2 was 50% off, and misses). The worst was four times too high, in a perfect layer that left its fragments no free site, and 3 more layers gave no value. The 10 chances that a precursor reacts at a collision were 4.2 decades off, too high in 8, which misses, and is no better than guessing one value for all (rev-vdW-DF2 was 4.0 decades off, too high in 8, and misses). About half of those references are our estimates from the dose that saturates a face, whereas the calculation is for its best site. The 12 chances that H₂ or CH₄ reacts at a collision with a metal were 1.6 decades off, too high in 12, which passes (rev-vdW-DF2 was 1.0 decades off, too high in 10, and passes). The 43 full layers' densities were 27% off, which misses. On metals the outcome was right for 42 of 43 molecules that react on heating, and 18 of 27 that leave whole, which misses. Another 5 of its slowest cases hadn't ended. No rate was checked for a precursor of Mo, Ru or Hf, on a native oxide, or for any precursor on a layer.", "In r²SCAN+rVV10, 39 bound states moved by 0.02 eV on average (1% of the binding), and by 0.2 eV at most. The tops of 34 fastest reactions moved by 0.11 eV (11% of the barrier): four were lower by 0.1 to 0.5 eV, and three were higher, the worst by 0.8 and 1.2 eV. Once a slower reaction's top fell by 0.5 eV, which made it the fastest. Both searches share their potentials and their rules for sites, so they can miss the same path.", "Outside the rates, energies are electronic ones, extrapolated to no smearing, with no zero-point, thermal or entropy terms and no spin–orbit coupling. They hold for this slab and coverage, and the slab's size wasn't varied for this case.", "The face is one ideal slab, without steps, defects or impurities other than any that its description names, and it carries one such molecule in each cell.", "These are calculated steps on ideal slabs, and no forecast of whether or where a film grows, even where the methods agree. A rule that we built on such steps called 22 of 50 published cases of selective deposition rightly (44%), where always saying “no selectivity” gets 25."], "doubts": ["This is one patch of 1.2 nm² of one glass, whose sites differ from each other and from other patches'.", "Some of these results are doubtful; see the notes after them."], "binding": {"value": {"quantity": "adsorption energy, which is negative where it binds. With its sign turned it's the barrier to desorption, if none lies in the way of adsorption", "eV": {"r²SCAN+rVV10": -1.18, "HSE06-D3(BJ)": -1.21, "optB88-vdW": -1.09, "rev-vdW-DF2": -0.84, "ωB97M-V": -1.22}, "agreement": "The slab's 5 methods with dispersion agree on the sign, and span 0.38 eV, or 32% of r²SCAN+rVV10's value."}, "relaxed_poses_above_the_lowest_in_r²SCAN+rVV10_eV": "0.00 (it reacted), 0.15, 0.15, 0.22, 0.34 (it reacted), 0.51. These are the relaxations' own energies, before any search for a lower magnetic state.", "held_by": "1 bond between its O and the face's Hf", "shortest_distances_Å": {"its O to the face's Hf": 2.35}, "states": {"the surface alone": {"bonded_neighbours_Å": {"Hf71": "O70 1.91, O56 1.99, O61 2.07, O80 2.07, O67 2.19", "Hf84": "O68 2.01, O83 2.01, O54 2.02, O81 2.06, O78 2.22"}, "bader_charges_e": {"Hf71": 2.65, "Hf84": 2.67}, "gap_eV": {"r²SCAN+rVV10": 4.29, "HSE06-D3(BJ)": 5.35}, "band_edges_from_the_vacuum_eV": {"r²SCAN+rVV10": {"highest_filled": -7.09, "lowest_empty": -2.8}, "HSE06-D3(BJ)": {"highest_filled": -7.79, "lowest_empty": -2.43}}, "dipole_e_Å": -0.37}, "the free molecule": {"bonded_neighbours_Å": {"Mo94": "C103 2.05, C95 2.05, C101 2.05, C99 2.05, C97 2.05, C105 2.05", "O98": "C97 1.14", "O100": "C99 1.14"}, "bader_charges_e": {"Mo94": 1.45, "O98": -1.18, "O100": -1.18}, "homo_lumo_gap_eV": {"r²SCAN+rVV10": 3.91, "HSE06-D3(BJ)": 4.64}}, "the bound molecule": {"bonded_neighbours_Å": {"Hf71": "O70 1.93, O56 1.99, O80 2.07, O61 2.07, O67 2.21", "Hf84": "O68 2.00, O83 2.05, O54 2.06, O81 2.08, O78 2.21, O100 2.35", "Mo94": "C99 2.01, C97 2.03, C95 2.06, C105 2.07, C103 2.07, C101 2.08", "O98": "C97 1.15", "O100": "C99 1.15, Hf84 2.35"}, "bader_charges_e": {"Hf71": 2.66, "Hf84": 2.7, "Mo94": 1.47, "O98": -1.23, "O100": -1.25, "sum over the atoms from the gas": 0.0}, "gap_eV": {"r²SCAN+rVV10": 3.19, "HSE06-D3(BJ)": 4.3}, "dipole_e_Å": 0.24}}, "vibrations": {"method": "r²SCAN+rVV10, harmonic, with imaginary wavenumbers written as negative", "moving_atoms": "C6MoO6", "zero_point_energy_less_the_reactants_eV": 0.03, "wavenumbers_per_cm": [2164, 2084, 2075, 2041, 2010, 1963, 622, 617, 614, 528, 526, 523, 482, 480, 478, 475, 432, 408, 386, 382, 379, 339, 339, 336, 159, 122, 113, 111, 105, 95, 81, 66, 65, 57, 47, 39, 33, 27, 20]}, "positions_Å": "O54 0.79 -4.00 13.91; O56 7.07 -3.93 13.43; O61 8.64 -6.11 14.72; O67 8.23 -2.13 14.90; O68 3.36 -2.70 14.27; O70 6.48 -5.11 16.34; Hf71 7.83 -4.27 15.24; O78 1.15 -5.84 15.85; O80 9.84 -4.03 15.61; O81 3.63 -5.59 15.46; O83 1.27 -2.32 15.90; Hf84 2.28 -4.01 15.33; Mo94 5.40 -2.74 19.66; C95 5.14 -0.72 19.34; O96 5.01 0.40 19.16; C97 6.95 -2.78 18.34; O98 7.82 -2.88 17.60; C99 4.12 -3.17 18.17; O100 3.37 -3.49 17.35; C101 6.71 -2.34 21.22; O102 7.43 -2.13 22.07; C103 3.82 -2.76 20.98; O104 2.94 -2.78 21.71; C105 5.69 -4.77 19.91; O106 5.87 -5.89 20.02"}, "reactions": [{"sort": "loss of its CO to the gas", "equation": "Mo(CO)₆ → Mo(CO)₅* + CO", "reacting_bonds": {"where_the_path's_search_began": "at an O atom bonded to two Hf", "bonds_to_form": ["Mo94–O82"], "bonds_to_break": ["Mo94–C95"]}, "outcome": "One saddle was found on the path.", "values": [{"quantity": "barrier, from the bound molecule to the highest saddle", "eV": {"r²SCAN+rVV10": 0.93, "HSE06-D3(BJ)": 0.99, "optB88-vdW": 0.91, "rev-vdW-DF2": 0.95, "ωB97M-V": 1.02}, "agreement": "The slab's 5 methods with dispersion span 0.11 eV, or 12% of r²SCAN+rVV10's value."}, {"quantity": "energy of the highest saddle, from the reactants apart", "eV": {"r²SCAN+rVV10": -0.24, "HSE06-D3(BJ)": -0.23, "optB88-vdW": -0.17, "rev-vdW-DF2": 0.1, "ωB97M-V": -0.19}, "agreement": "The slab's 5 methods with dispersion disagree on the sign, and span 0.34 eV, or 142% of r²SCAN+rVV10's value."}, {"quantity": "reaction energy with all the products on the surface, from the reactants apart", "eV": {"r²SCAN+rVV10": -0.9, "HSE06-D3(BJ)": -0.87, "optB88-vdW": -0.77, "rev-vdW-DF2": -0.45, "ωB97M-V": -1.03}, "agreement": "The slab's 5 methods with dispersion agree on the sign, and span 0.58 eV, or 64% of r²SCAN+rVV10's value."}, {"quantity": "reaction energy with the by-product in the gas, from the reactants apart", "eV": {"r²SCAN+rVV10": -0.63, "HSE06-D3(BJ)": -0.57, "optB88-vdW": -0.53, "rev-vdW-DF2": -0.28, "ωB97M-V": -0.67}, "agreement": "The slab's 5 methods with dispersion agree on the sign, and span 0.39 eV, or 62% of r²SCAN+rVV10's value."}, {"quantity": "desorption energy of the by-product, which includes the surface's relaxation afterwards, with no barrier searched for", "eV": {"r²SCAN+rVV10": 0.26, "HSE06-D3(BJ)": 0.3, "optB88-vdW": 0.24, "rev-vdW-DF2": 0.17, "ωB97M-V": 0.35}, "agreement": "The slab's 5 methods with dispersion agree on the sign, and span 0.18 eV, or 69% of r²SCAN+rVV10's value."}], "notes": ["HSE06-D3(BJ)'s values are less sure, since the program warned of the path's end and the surface after the step (dispersion reference change)."], "states": [{"state": "the path's start", "is": "a minimum", "energy_eV": -0.94, "lengths_Å": {"Mo94–O82": 3.82, "Mo94–C95": 2.09}, "bonded_neighbours_Å": {"O82": "Hf64 1.99, Hf74 2.02", "Mo94": "C99 2.00, C105 2.04, C97 2.06, C103 2.06, C101 2.07, C95 2.09", "C95": "O96 1.14, Mo94 2.09"}, "bader_charges_e": {"O82": -1.28, "Mo94": 1.47, "C95": 1.0, "sum over the atoms from the gas": -0.01}, "gap_eV": {"r²SCAN+rVV10": 3.51, "HSE06-D3(BJ)": 4.29}, "dipole_e_Å": -0.09, "other_bonds_since_the_reactants": "Hf79–O100 formed"}, {"state": "the saddle", "is": "a saddle", "energy_eV": -0.24, "lengths_Å": {"Mo94–O82": 2.7, "Mo94–C95": 2.58}, "angles_deg": {"C95–Mo94–O82": 50}, "imaginary_wavenumber_per_cm": 157, "bonded_neighbours_Å": {"O82": "Hf64 2.05, Hf74 2.08", "Mo94": "C105 1.95, C99 1.98, C97 2.05, C103 2.06, C101 2.09, C95 2.58", "C95": "O96 1.15, Mo94 2.58"}, "bader_charges_e": {"O82": -1.27, "Mo94": 1.5, "C95": 1.14}, "gap_eV": {"r²SCAN+rVV10": 2.35, "HSE06-D3(BJ)": 3.11}, "dipole_e_Å": -0.5, "other_bonds_since_the_reactants": "Hf79–O100 and Hf84–O96 formed"}, {"state": "the path's end", "is": "a minimum", "energy_eV": -0.9, "lengths_Å": {"Mo94–O82": 2.25, "Mo94–C95": 4.09}, "bonded_neighbours_Å": {"O82": "Hf64 2.05, Hf74 2.08, Mo94 2.25", "Mo94": "C99 1.96, C105 1.98, C97 2.05, C103 2.06, C101 2.10, O82 2.25", "C95": "O96 1.13"}, "bader_charges_e": {"O82": -1.32, "Mo94": 1.52, "C95": 1.26}, "gap_eV": {"r²SCAN+rVV10": 2.59, "HSE06-D3(BJ)": 3.31}, "dipole_e_Å": -0.63, "other_bonds_since_the_reactants": "Hf79–O100 and Hf84–O96 formed"}, {"state": "the surface after the step", "is": "a minimum", "lengths_Å": {"Mo94–O82": 2.21}, "bonded_neighbours_Å": {"O82": "Hf64 2.04, Hf74 2.08, Mo94 2.21", "Mo94": "C105 1.99, C99 2.02, C101 2.02, C97 2.03, C103 2.07, O82 2.21"}, "bader_charges_e": {"O82": -1.31, "Mo94": 1.54}, "gap_eV": {"r²SCAN+rVV10": 2.44, "HSE06-D3(BJ)": 3.15}, "band_edges_from_the_vacuum_eV": {"r²SCAN+rVV10": {"highest_filled": -6.13, "lowest_empty": -3.68}, "HSE06-D3(BJ)": {"highest_filled": -6.46, "lowest_empty": -3.32}}, "dipole_e_Å": -0.6, "other_bonds_since_the_reactants": "Hf79–O100 and Hf84–O102 formed"}, {"state": "the leaving gas", "is": "a molecule of CO", "bonded_neighbours_Å": {"C95": "O96 1.13"}, "bader_charges_e": {"C95": 1.21}, "homo_lumo_gap_eV": {"r²SCAN+rVV10": 7.82, "HSE06-D3(BJ)": 9.19}}], "vibrations_at_its_top": {"method": "r²SCAN+rVV10, harmonic, with imaginary wavenumbers written as negative", "moving_atoms": "C6MoO7", "zero_point_energy_less_the_reactants_eV": -0.02, "wavenumbers_per_cm": [2127, 2061, 2025, 2000, 1962, 1804, 651, 616, 602, 557, 551, 543, 510, 498, 475, 468, 466, 418, 406, 386, 380, 369, 343, 331, 256, 220, 212, 162, 138, 113, 107, 101, 83, 78, 75, 73, 62, 49, 35, 33, 22, -166]}, "positions_Å": {"the saddle": "Hf64 2.33 10.18 14.79; Hf74 4.68 11.92 16.29; Hf79 1.58 14.12 15.13; O82 3.14 10.56 16.63; Hf84 1.99 6.83 15.37; Mo94 2.00 10.93 19.05; C95 3.09 8.83 18.03; O96 3.06 7.84 17.45; C97 0.23 10.06 18.48; O98 -0.80 9.61 18.26; C99 1.64 12.51 17.91; O100 1.34 13.52 17.39; C101 2.11 9.59 20.65; O102 2.07 9.00 21.63; C103 3.74 11.80 19.75; O104 4.66 12.30 20.20; C105 0.98 11.96 20.35; O106 0.36 12.57 21.11", "the surface after the step": "Hf64 2.32 10.17 14.77; Hf74 4.69 11.96 16.27; Hf79 1.58 14.10 15.13; O82 3.10 10.65 16.59; Hf84 2.01 6.83 15.40; Mo94 2.21 10.55 18.61; C97 0.30 9.99 18.24; O98 -0.80 9.65 18.21; C99 1.68 12.42 18.08; O100 1.40 13.38 17.49; C101 2.64 8.61 18.19; O102 2.79 7.61 17.61; C103 4.01 11.07 19.51; O104 4.90 11.33 20.17; C105 1.58 10.47 20.50; O106 1.22 10.43 21.59"}}, {"sort": "a reaction in which its C bonds to the face's O", "equation": "Mo(CO)₆ → MoC₆O₆*, with new covalent bonds", "reacting_bonds": {"where_the_path's_search_began": "as in a pose that reacted while it was relaxed", "bonds_to_form": ["C97–O82"], "pairs_that_the_search_drew_together": ["O98–Hf74", "O106–Hf84"]}, "outcome": "One saddle was found on the path.", "values": [{"quantity": "barrier, from the bound molecule to the highest saddle", "eV": {"r²SCAN+rVV10": 0.47, "HSE06-D3(BJ)": 0.52, "optB88-vdW": 0.49, "rev-vdW-DF2": 0.45, "ωB97M-V": 0.63}, "agreement": "The slab's 5 methods with dispersion span 0.18 eV, or 38% of r²SCAN+rVV10's value."}, {"quantity": "energy of the highest saddle, from the reactants apart", "eV": {"r²SCAN+rVV10": -0.71, "HSE06-D3(BJ)": -0.7, "optB88-vdW": -0.59, "rev-vdW-DF2": -0.4, "ωB97M-V": -0.59}, "agreement": "The slab's 5 methods with dispersion agree on the sign, and span 0.31 eV, or 44% of r²SCAN+rVV10's value."}, {"quantity": "reaction energy with all the products on the surface, from the reactants apart", "eV": {"r²SCAN+rVV10": -1.35, "HSE06-D3(BJ)": -1.46, "optB88-vdW": -1.08, "rev-vdW-DF2": -0.94, "ωB97M-V": -1.23}, "agreement": "The slab's 5 methods with dispersion agree on the sign, and span 0.52 eV, or 39% of r²SCAN+rVV10's value."}], "states": [{"state": "the saddle", "is": "a saddle", "energy_eV": -0.71, "lengths_Å": {"C97–O82": 1.97, "O98–Hf74": 2.39, "O106–Hf84": 2.27}, "imaginary_wavenumber_per_cm": 216, "bonded_neighbours_Å": {"Hf74": "O77 1.98, O72 2.01, O58 2.04, O82 2.11, O66 2.22, O98 2.39", "O82": "Hf64 2.03, Hf74 2.11", "Hf84": "O68 2.01, O81 2.05, O54 2.07, O83 2.09, O78 2.20, O106 2.27", "C97": "O98 1.17, Mo94 2.12", "O98": "C97 1.17, Hf74 2.39", "O106": "C105 1.17, Hf84 2.27"}, "bader_charges_e": {"Hf74": 2.69, "O82": -1.22, "Hf84": 2.71, "C97": 1.02, "O98": -1.26, "O106": -1.28, "sum over the atoms from the gas": -0.14}, "gap_eV": {"r²SCAN+rVV10": 3.19, "HSE06-D3(BJ)": 3.93}, "dipole_e_Å": -0.24}, {"state": "the path's end", "is": "a minimum", "energy_eV": -1.35, "lengths_Å": {"C97–O82": 1.36, "O98–Hf74": 2.19, "O106–Hf84": 2.18}, "bonded_neighbours_Å": {"Hf74": "O77 1.98, O72 2.02, O58 2.07, O98 2.19, O66 2.20, O82 2.27, C97 2.71", "O82": "C97 1.36, Hf64 2.13, Hf74 2.27", "Hf84": "O81 2.02, O68 2.04, O54 2.10, O83 2.11, O78 2.18, O106 2.18", "C97": "O98 1.26, O82 1.36, Mo94 2.21, Hf74 2.71", "O98": "C97 1.26, Hf74 2.19", "O106": "C105 1.20, Hf84 2.18"}, "bader_charges_e": {"Hf74": 2.69, "O82": -1.31, "Hf84": 2.72, "C97": 1.2, "O98": -1.25, "O106": -1.3, "sum over the atoms from the gas": -0.16}, "gap_eV": {"r²SCAN+rVV10": 2.9, "HSE06-D3(BJ)": 3.64}, "dipole_e_Å": -0.73, "other_bonds_since_the_reactants": "Hf74–C97 formed"}]}], "rates": {"about": "Rates are by transition-state theory, from each named method's energies on r²SCAN+rVV10's structures, with a value for each temperature. The spread is the range of the methods' logarithms. rev-vdW-DF2 and optB88-vdW are close kin, so their agreement shows little. Gases are ideal, with their translation, rigid rotation, symmetry number and spin. Calculated vibrations are r²SCAN+rVV10's harmonic ones, of the whole molecule and of the surface's light atoms that it engages. A small imaginary one counts as real, and any under 50 cm⁻¹ is raised to that. Every site is taken to cover 0.2 nm², to match the calculated one, to ignore its neighbours and to trap each molecule that strikes it while it's empty. Desorption follows from that by detailed balance. “At once” marks a constant over kT/h, about 10¹³ s⁻¹, where this theory fails and no spread is given. A reaction's rate is how fast an unreacted site is converted for good, if that were its only reaction. A product can fall back until its by-product leaves, or until a further step uses it up, which is assumed to take a second. Only the time that a site spends unreacted is counted, so a rate can exceed that step's. The rate includes the wait for a molecule, so it can't exceed the collisions, and methods that all reach that limit may still differ on the barrier. Tunnelling, other conformers and a weakly bound molecule's free gliding are left out, so the spread isn't the whole error. These are single steps on an ideal face, and not rates of growth.", "celsius": [150, 250, 350, 450], "gas_pressure_Pa": 10, "log10_collisions_with_a_site_per_second": [4.2, 4.2, 4.1, 4.1], "the_whole_molecule": {"vibrations": "calculated", "entropy_of_adsorption_J_per_mol_K_at_250_C_and_1_bar": -185, "desorption": {"log10_prefactor_per_second_at_250_C": 17.6, "arrhenius_activation_energy_eV_at_250_C": {"r²SCAN+rVV10": 1.07, "rev-vdW-DF2": 0.73, "optB88-vdW": 0.98, "HSE06-D3(BJ)": 1.1, "ωB97M-V": 1.11}, "log10_rate_constant_per_second": {"r²SCAN+rVV10": [4.9, 7.3, 9.0, 10.1], "rev-vdW-DF2": [8.8, 10.5, 11.7, 12.5], "optB88-vdW": [6.0, 8.2, 9.7, 10.8], "HSE06-D3(BJ)": [4.4, 7.0, 8.7, 9.9], "ωB97M-V": [4.4, 7.0, 8.7, 9.9], "spread": [4.4, 3.5, 3.0, 2.6]}}, "log10_share_of_sites_taken_if_it_did_not_react": {"r²SCAN+rVV10": [-0.8, -3.2, -4.8, -6.0], "rev-vdW-DF2": [-4.7, -6.4, -7.6, -8.4], "optB88-vdW": [-1.8, -4.1, -5.6, -6.7], "HSE06-D3(BJ)": [-0.4, -2.8, -4.6, -5.8], "ωB97M-V": [-0.4, -2.8, -4.5, -5.8], "spread": [4.3, 3.6, 3.1, 2.6]}}, "reactions": [{"equation": "Mo(CO)₆ → Mo(CO)₅* + CO", "vibrations": "calculated", "over_its_transition_state_from_the_bound_molecule": {"log10_prefactor_per_second_at_250_C": 12.7, "arrhenius_activation_energy_eV_at_250_C": {"r²SCAN+rVV10": 0.9, "rev-vdW-DF2": 0.92, "optB88-vdW": 0.88, "HSE06-D3(BJ)": 0.96, "ωB97M-V": 0.99}, "log10_rate_constant_per_second": {"r²SCAN+rVV10": [1.9, 4.0, 5.4, 6.4], "rev-vdW-DF2": [1.7, 3.8, 5.2, 6.3], "optB88-vdW": [2.1, 4.1, 5.5, 6.5], "HSE06-D3(BJ)": [1.3, 3.5, 4.9, 6.0], "ωB97M-V": [0.8, 3.1, 4.6, 5.7], "spread": [1.3, 1.0, 0.9, 0.8]}}, "log10_reverse_rate_constant_per_second": {"r²SCAN+rVV10": [4.4, 5.9, 6.9, 7.6], "rev-vdW-DF2": [5.6, 6.8, 7.7, 8.3], "optB88-vdW": [5.0, 6.4, 7.3, 7.9], "HSE06-D3(BJ)": [4.5, 6.0, 7.0, 7.7], "ωB97M-V": [2.2, 4.1, 5.4, 6.3], "spread": [3.4, 2.7, 2.3, 2.0]}, "desorption_of_its_by_product": {"log10_prefactor_per_second_at_250_C": 14.4, "arrhenius_activation_energy_eV_at_250_C": {"r²SCAN+rVV10": 0.17, "HSE06-D3(BJ)": 0.2, "ωB97M-V": 0.26}, "log10_rate_constant_per_second": {"r²SCAN+rVV10": [12.4, 12.8, 13.1, "at once"], "rev-vdW-DF2": ["at once", "at once", "at once", "at once"], "optB88-vdW": [12.7, "at once", "at once", "at once"], "HSE06-D3(BJ)": [12.0, 12.5, 12.8, 13.0], "ωB97M-V": [11.4, 12.0, 12.4, 12.6]}}, "log10_chance_that_a_colliding_molecule_reacts_before_it_leaves": {"r²SCAN+rVV10": [-3.0, -3.4, -3.6, -3.8], "rev-vdW-DF2": [-7.1, -6.7, -6.4, -6.2], "optB88-vdW": [-3.9, -4.1, -4.2, -4.3], "HSE06-D3(BJ)": [-3.2, -3.5, -3.7, -3.9], "ωB97M-V": [-3.6, -3.9, -4.0, -4.1], "spread": [4.1, 3.3, 2.8, 2.4]}, "log10_rate_per_site_per_second_if_it_were_the_only_reaction": {"r²SCAN+rVV10": [1.1, 0.8, 0.5, 0.3], "rev-vdW-DF2": [-2.9, -2.6, -2.3, -2.1], "optB88-vdW": [0.3, 0.1, -0.1, -0.2], "HSE06-D3(BJ)": [0.8, 0.6, 0.4, 0.2], "ωB97M-V": [0.4, 0.3, 0.1, 0.0], "spread": [4.0, 3.4, 2.8, 2.4]}}, {"equation": "Mo(CO)₆ → MoC₆O₆*, with new covalent bonds", "note": "By r²SCAN+rVV10 at 150 °C its product mostly falls back, so its rate rests on the assumed further step, and would be higher if that is quicker.", "vibrations": "calculated", "over_its_transition_state_from_the_bound_molecule": {"log10_prefactor_per_second_at_250_C": 12.5, "log10_rate_constant_per_second": {"r²SCAN+rVV10": [7.2, 8.2, 8.9, 9.4], "rev-vdW-DF2": [7.4, 8.4, 9.1, 9.5], "optB88-vdW": [6.9, 8.0, 8.7, 9.2], "HSE06-D3(BJ)": [6.6, 7.7, 8.5, 9.0], "ωB97M-V": [5.3, 6.7, 7.6, 8.3], "spread": [2.1, 1.7, 1.5, 1.2]}}, "log10_rate_per_site_per_second_if_it_were_the_only_reaction": {"r²SCAN+rVV10": [0.4, -2.5, -4.4, -5.8], "rev-vdW-DF2": [-4.4, -6.4, -7.8, -8.7], "optB88-vdW": [-2.7, -5.1, -6.6, -7.7], "HSE06-D3(BJ)": [1.6, -1.4, -3.5, -5.1], "ωB97M-V": [-1.2, -3.7, -5.5, -6.7], "spread": [6.0, 5.0, 4.3, 3.6]}}]}, "notes_on_the_results": {"doubts": ["D3's coefficients for Mo switch near these structures, by a step of about 0.09 eV for each such atom, so HSE06-D3(BJ)'s values are less sure."]}, "run_times": ["placing of the adsorbate's starts, by geometry alone: 4 s on 4 vCPUs (Intel Xeon).", "relaxations with a learned potential, and not DFT, 2 runs (106 atoms): 2 to 45 s each on one shared H100.", "anneals by molecular dynamics, and relaxations with a learned potential, and not DFT, 3 runs (104 to 106 atoms): 32 to 69 s each on one shared H100.", "search for poses with the learned potential PET-MAD-S 1.6.0 and D3 (106 atoms): 1,150 s on 16 vCPUs (AMD EPYC).", "r²SCAN+rVV10 relaxation, with the learned potential PET-MAD choosing the steps, 13 runs (93 to 106 atoms): 51 to 431 s each on 16 vCPUs (AMD EPYC, Intel Xeon).", "r²SCAN+rVV10 single point, with a search for lower electronic states, 14 runs (93 to 106 atoms): 105 to 774 s each on 16 vCPUs (AMD EPYC, Intel Xeon).", "r²SCAN+rVV10 relaxation of a molecule in the DFT code, with the learned potential PET-MAD choosing the steps, 2 runs (2 to 13 atoms): 28 to 85 s each on 8 vCPUs (AMD EPYC, Intel Xeon).", "r²SCAN+rVV10 single point of a molecule in the DFT code, with a search for lower electronic states, 2 runs (2 to 13 atoms): 46 to 51 s each on 8 vCPUs (AMD EPYC, Intel Xeon).", "search for the step's paths with the learned potential PET-MAD and D3(BJ) (106 atoms): 4,216 s on 16 vCPUs (AMD EPYC).", "first guesses at the step's saddles with the learned potential PET-MAD and D3(BJ) (106 atoms): 310 s on 16 vCPUs (Intel Xeon).", "searches for saddles and their ends with a learned potential, and not DFT, 3 runs (106 atoms): 31 to 523 s each on one shared H100.", "turning groups about their bonds, with no energies: 3 s on 4 vCPUs (AMD EPYC).", "checks of the proposed structures with the learned potential PET-MAD and D3(BJ) (106 atoms): 168 s on 8 vCPUs (Intel Xeon).", "r²SCAN+rVV10 search for saddles and their ends in the DFT code, with the learned potential PET-MAD choosing the steps, 2 runs (106 atoms): 1,631 to 3,023 s each on 32 vCPUs (Intel Xeon).", "rev-vdW-DF2 single point of a molecule in the DFT code, with a search for lower electronic states, 2 runs (2 to 13 atoms): 25 to 35 s each on 8 vCPUs (AMD EPYC, Intel Xeon).", "optB88-vdW single point of a molecule in the DFT code, with a search for lower electronic states, 2 runs (2 to 13 atoms): 25 to 36 s each on 8 vCPUs (AMD EPYC, Intel Xeon).", "HSE06-D3(BJ) single point of a molecule in the DFT code, with a search for lower electronic states (13 atoms): 9 s on one H200.", "ωB97M-V single point of a molecule in the DFT code, with a search for lower electronic states (13 atoms): 17 s on one H200.", "HSE06-D3(BJ) single point of a molecule in the DFT code, with a search for lower electronic states (2 atoms): 40 s on 8 vCPUs (Intel Xeon).", "ωB97M-V single point of a molecule in the DFT code, with a search for lower electronic states (2 atoms): 73 s on 8 vCPUs (Intel Xeon).", "rev-vdW-DF2 single point, with a search for lower electronic states, 2 runs (93 to 106 atoms): 53 to 146 s each on 16 vCPUs (AMD EPYC, Intel Xeon).", "optB88-vdW single point, with a search for lower electronic states, 2 runs (93 to 106 atoms): 151 to 153 s each on 16 vCPUs (Intel Xeon).", "HSE06-D3(BJ) single point, with a search for lower electronic states, 2 runs (93 to 106 atoms): 656 to 1,208 s each on 16 vCPUs (Intel Xeon).", "ωB97M-V single point, with a search for lower electronic states, 2 runs (93 to 106 atoms): 2,058 to 3,280 s each on 16 vCPUs (AMD EPYC, Intel Xeon).", "rev-vdW-DF2 single points on 4 structures in the DFT code, with a search for lower electronic states (106 atoms): 703 s on 16 vCPUs (Intel Xeon).", "optB88-vdW single points on 4 structures in the DFT code, with a search for lower electronic states (106 atoms): 572 s on 16 vCPUs (Intel Xeon).", "HSE06-D3(BJ) single points on 4 structures in the DFT code, with a search for lower electronic states (106 atoms): 5,143 s on 16 vCPUs (AMD EPYC).", "ωB97M-V single points on 4 structures in the DFT code, with a search for lower electronic states (106 atoms): 24,280 s on 16 vCPUs (Intel Xeon).", "rev-vdW-DF2 single points on 3 structures in the DFT code, with a search for lower electronic states (106 atoms): 253 s on 16 vCPUs (Intel Xeon).", "optB88-vdW single points on 3 structures in the DFT code, with a search for lower electronic states (106 atoms): 247 s on 16 vCPUs (Intel Xeon).", "HSE06-D3(BJ) single points on 3 structures in the DFT code, with a search for lower electronic states (106 atoms): 2,454 s on 16 vCPUs (Intel Xeon).", "ωB97M-V single points on 3 structures in the DFT code, with a search for lower electronic states (106 atoms): 10,484 s on 16 vCPUs (Intel Xeon).", "r²SCAN+rVV10 force constants by finite differences in the DFT code, 7 runs (93 to 106 atoms): 83 to 4,216 s each on 16 vCPUs (AMD EPYC, Intel Xeon).", "r²SCAN+rVV10 force constants by finite differences in the DFT code, 2 runs (2 to 13 atoms): 66 to 432 s each on 8 vCPUs (AMD EPYC, Intel Xeon)."]}